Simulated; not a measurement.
{"formula": "Nb3Mn", "space_group": "Fm-3m", "property": "plasma frequency and Fermi velocity", "method": {"name": "r²SCAN", "program": "The DFT code and BoltzTraP2 26.3.1", "known_error": "In our tests on 28 metals, its plasma frequencies missed the measured ones by 13% in the median and were mostly too high, most of all in the magnets Fe and FeSn, at 1.7 and 2.6 times the measured."}, "notes": ["BoltzTraP2 interpolated the bands from 913 irreducible k-points. The sums over the Fermi surface are at 300 K, without spin–orbit coupling. The plasma frequency is Drude's, unscreened. All electrons are taken to have one mean free path λ, which isn't calculated. Correlations that make electrons heavier are left out.", "These are the figures of the magnetic order that is given, and can change much with that order.", "The remaining notes are on the crystal's structure and ground state.", "r²SCAN can give a metal moments that are too large, or that the real one lacks, and can choose the wrong order."], "caution": "The crystal's structure or ground state is in some doubt; see the notes after the results.", "values": {"plasma_frequency_eV": 5.09, "rms_fermi_velocity_1e5_m_per_s": 4.1, "resistivity_times_mean_free_path_1e-16_ohm_m2": 8.61}, "structure": {"cell": {"a": 6.442}, "sites": [["Nb", "4a", 0, 0, 0], ["Nb", "8c", 0.25, 0.25, 0.25], ["Mn", "4b", 0.5, 0.5, 0.5]], "relaxed_in": "r²SCAN", "starting_structure": "a calculated one from the Alexandria database"}, "ground_state": {"method": "r²SCAN", "program": "dft", "energy_above_hull_meV_per_atom": 82, "magnetic_order": "antiferromagnetic"}, "notes_on_the_results": {"notes": ["On their own k-mesh, these sums have 0.99 states per eV and atom at the Fermi level.", "The remaining notes are on the crystal's structure and ground state.", "In its magnetic order, a distortion strains the crystal by up to 1.2%, which is averaged out in the structure that is given."]}, "run_times": {"this_property": ["r²SCAN single point with band energies, 8 runs (8 atoms, 640 k-points, spin-polarised): from 21 s (bands at 456 k-points) to 53 s (bands at 457 k-points) on 16 vCPUs (Intel Xeon), summing to 4.0 min.", "BoltzTraP2, band interpolation and Boltzmann transport, 4 runs (8 atoms, 16 bands): from 6 s (63 irreducible k-points) to 11 s (913 irreducible k-points) on 4 vCPUs (AMD EPYC), summing to 31 s.", "Together these used 67 vCPU-minutes."]}}